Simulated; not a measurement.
{"formula": "RuPtZnAl", "space_group": "F-43m", "property": "orbital make-up of the electronic states", "method": {"name": "r²SCAN, with Löwdin's projections of the states", "program": "our DFT code", "known_error": "In our tests on 61 crystals, our DFT code and VASP agreed within 0.05 eV on a centre and 1 point on a share nine times in ten, but another choice of orbitals often changes a share by 10 to 60% of itself, and typically moves a centre by 0.1 eV, or by 0.3 for an early metal's d and 0.7 for a metal's p."}, "notes": ["Our DFT code projects the states on free atoms' orbitals, made orthogonal by Löwdin's method, and our own script averages over energy, so counts and shares are approximate.", "A shell's centre is the mean energy of the middle 80% of its filled states, over all its element's atoms, and its marks are the means around their 10% and 90% points. Its count includes its share of the bonds, so a formally empty shell has one too.", "In our tests against measurement (in arXiv:1505.05245 and arXiv:2007.11150), r²SCAN put the d states of Zn and Cd 1.6 to 3.2 eV too high.", "Energies are from the Fermi level, and states are counted down to −12 eV, or −17 for Zn 3d and Al 3p. A shell may have gaps between its marks, so its centre is a mean and needn't be a level. Weight in a distant band can pull a mark far out, and the centre too.", "Densities of states are of both spins, and are converged to about 5%, except beside narrow peaks and in dips. Those at the Fermi level are averaged over about 0.1 eV, so beside a steep edge they take in its tail.", "The rest of the states lies in shells that aren't named, such as most elements' outer s, or in no orbital, as between the atoms. Most metals' empty p shells aren't projected on, so their neighbours' counts and shares take in part of that weight.", "These states are calculated without spin–orbit coupling, which would split Pt 5d."], "values": {"filled_shells": {"Ru 4d": {"electrons_per_atom": 7.8, "centre_eV": -1.96, "lower_mark_eV": -5.3, "upper_mark_eV": -0.6}, "Pt 5d": {"electrons_per_atom": 9.1, "centre_eV": -3.96, "lower_mark_eV": -6.3, "upper_mark_eV": -1.7}, "Zn 3d": {"electrons_per_atom": 10.0, "centre_eV": -7.22, "lower_mark_eV": -7.6, "upper_mark_eV": -5.8}, "Al 3p": {"electrons_per_atom": 2.4, "centre_eV": -4.23, "lower_mark_eV": -7.8, "upper_mark_eV": -1.2}}, "states_at_the_fermi_level_per_eV_per_atom": 0.27, "mean_states_per_eV_per_atom_in_ranges_from_the_fermi_level": {"−1.5 to 0 eV": 0.91, "−0.3 to 0 eV": 0.32, "0 to 0.3 eV": 0.24, "0 to 1.5 eV": 0.24}, "shares_at_the_fermi_level_percent": {"Ru 4d": 57, "Pt 5d": 13, "Al 3p": 12, "Zn 3d": 2, "the rest": 16}, "states_at_the_fermi_level_per_eV_per_atom_of_its_element": {"Ru 4d": 0.62, "Pt 5d": 0.14, "Zn 3d": 0.017, "Al 3p": 0.14}}, "structure": {"cell": {"a": 6.011}, "sites": [["Ru", "4a", 0, 0, 0], ["Pt", "4b", 0.5, 0.5, 0.5], ["Zn", "4c", 0.25, 0.25, 0.25], ["Al", "4d", 0.75, 0.75, 0.75]], "relaxed_in": "r²SCAN", "starting_structure": "a calculated one from the Alexandria database"}, "ground_state": {"method": "r²SCAN", "program": "our DFT code", "energy_above_hull_meV_per_atom": 28, "magnetic_order": "none"}, "notes_on_the_results": {"notes": ["Within 1.5 eV of the Fermi level the density of states, per eV and atom and averaged over about 0.1 eV, is highest (2.46) at −1.15 eV. It stays above half of that from −1.28 to −0.93 eV. Within 1.5 eV of the Fermi level it is lowest (0.14) at +0.75 eV."]}, "run_times": {"this_property": ["Our DFT code, r²SCAN single point with density of states (4 atoms, 10×10×10 k-mesh, 19×19×19 k-mesh for the density of states): 20 s on 4 vCPUs (AMD EPYC)."]}}